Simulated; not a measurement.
{"formula": "NaMgFeF6", "space_group": "P321", "property": "refractive index and optical absorption", "method": {"name": "r²SCAN+U by independent particles, moved to HSE06's gap, without excitons, local fields, phonons or spin–orbit coupling", "program": "dft", "known_error": "We have no test on magnets, and in our tests on 54 other crystals with direct gaps over 1.2 eV, it missed the refractive index measured below the gap by 3% on average."}, "notes": ["In a magnet one shift for all transitions is crude, and those within an ion's own shell, which colour many such crystals, are missing.", "The onsets share the error of HSE06's gap. In our tests on 44 magnetic insulators of 3d metals, HSE06 missed the measured gap, mostly an edge of absorption, by 0.7 eV on average, and was usually too wide.", "Coordinates of k are in the reciprocal axes of the conventional cell.", "The remaining notes are on the crystal's structure and ground state.", "In our tests on five chlorides and bromides, the gap in r²SCAN with a U was up to 1.5 eV too narrow. We have tested no fluoride, whose gap may be several eV too narrow.", "r²SCAN+U can choose the wrong magnetic order, or give one to a crystal that really has none."], "caution": "The crystal's structure or ground state is in some doubt; see the notes after the results.", "structure": {"cell": {"a": 8.838, "c": 4.859}, "sites": [["Na", "3e", 0.3662, 0, 0], ["Mg", "3f", 0.6962, 0, 0.5], ["Fe", "1a", 0, 0, 0], ["Fe", "2d", "1/3", "2/3", 0.5001], ["F", "6g", 0.0981, 0.8925, 0.7656], ["F", "6g", 0.1237, 0.5934, 0.716], ["F", "6g", 0.2208, 0.7704, 0.2877]], "relaxed_in": "r²SCAN+U (U = 2.5 eV on Fe)", "starting_structure": "a guess, made by putting other elements into another crystal's structure, and relaxing or resizing it with learned potentials"}, "values": {"refractive_index_at_long_wavelengths": 1.44, "electronic_permittivity": 2.07, "refractive_index_at_589_nm": 1.45, "refractive_index_at_589_nm_by_polarisation": {"across c": 1.46, "along c": 1.44}, "birefringence_at_long_wavelengths": 0.017, "birefringence_at_589_nm": 0.018, "abbe_number": 56, "onset_of_direct_absorption_at_1_per_μm_eV": 6.2, "onset_above_band_gap_eV": 0.97, "onset_of_direct_absorption_at_10_per_μm_eV": 6.35, "direct_absorption_at_589_nm_per_μm": 0, "efficiency_of_an_ideal_solar_cell_0.5_μm_thick_by_direct_absorption_percent": 0.0}, "ground_state": {"method": "r²SCAN+U", "program": "dft", "energy_above_hull_meV_per_atom": 5, "magnetic_order": "ferromagnetic", "kind_of_order_is_decided_in_this_method": false}, "notes_on_the_results": {"notes": ["Every transition is moved up by 1.49 eV, which makes the least direct gap 6.20 eV, as in HSE06. The band gap in HSE06 is 5.22 eV, and without a phonon or the flip of a spin nothing is absorbed between the two.", "The transition across r²SCAN+U's least direct gap, at a point near k = (0, 0, 0.31), is weak: its Kane energy 2|p|²/m is 0.03 eV, as a mean over polarisations (0.00 across c and 0.09 along c). That is summed over the 2 transitions within about 0.03 eV of the lowest. The first transition at that point whose mean Kane energy is 1 eV or more lies 2.73 eV higher.", "The polarisations' onsets lie close together: their spread, from where one reaches 1 per μm to where all do, is 0.01 eV.", "Up to 13 eV, the mean ε₂, smoothed by 0.1 eV, has peaks of 1.4 at 7.0 eV, 1.2 at 7.9 eV and 1.1 at 9.1 eV.", "The remaining notes are on the crystal's structure and ground state.", "The magnetic order is undecided, since the lowest states are too close to rank with confidence."]}, "run_times": {"this_property": ["HSE06 single point with band energies (27 atoms, 18 k-points, bands at 4 k-points, spin-polarised): 1.9 min on 16 vCPUs (Intel Xeon).", "r²SCAN+U single point with independent-particle optics (27 atoms, 144 k-points, 212 bands, k·p interpolation between the k-points, spin-polarised): 2.2 min on 16 vCPUs (Intel Xeon).", "r²SCAN+U single point with independent-particle optics (27 atoms, 144 k-points, 1 k-point for the optics, 63 empty bands, spin-polarised): 93 s on 16 vCPUs (Intel Xeon).", "Together these used 89 vCPU-minutes."]}}